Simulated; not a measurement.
{"formula": "Ba2ThO4", "space_group": "Pbam", "property": "orbital make-up of the electronic states", "method": {"name": "r²SCAN, with Löwdin's projections of the states", "program": "our DFT code", "known_error": "In our tests on 61 crystals, our DFT code and VASP agreed within 0.05 eV on a centre and 1 point on a share nine times in ten, but another choice of orbitals often changes a share by 10 to 60% of itself, and typically moves a centre by 0.1 eV, or by 0.3 for an early metal's d and 0.7 for a metal's p."}, "notes": ["Our DFT code projects the states on free atoms' orbitals, made orthogonal by Löwdin's method, and our own script averages over energy, so counts and shares are approximate.", "A shell's centre is the mean energy of the middle 80% of its filled states, over all its element's atoms, and its marks are the means around their 10% and 90% points. Its count includes its share of the bonds, so a formally empty shell has one too.", "What a shell has below the lowest energy that is counted, as in the 2s bands of N, O and F, is left out, so its count can be short.", "Energies are from the valence-band top, and states are counted down to −12 eV, or −17 for Ba 5p. A shell may have gaps between its marks, so its centre is a mean and needn't be a level. Weight in a distant band can pull a mark far out, and the centre too.", "The shares of the highest filled and the lowest empty state are means over any states that are degenerate with them. Those within 0.3 eV can differ, since a flatter band nearby can outweigh that state.", "In reality the 5f states of Th are much changed by spin–orbit coupling and by correlation, which are left out, so their figures are only a rough guide.", "The rest of the states lies in shells that aren't named, such as most elements' outer s, or in no orbital, as between the atoms. Most metals' empty p shells aren't projected on, so their neighbours' counts and shares take in part of that weight.", "The empty d shell of Ba is projected on for the shares, and not for the counts.", "The d shells of Ba and Th are wide enough to take in part of the neighbours' states, so their weight in the filled states can be too high.", "The f shell of Th is empty in the free atom, so its count is mixed in from other states, and its weight in the filled states depends much on the projection.", "These states are calculated without spin–orbit coupling, which would split Ba 5p, Th 5f and Th 6d.", "The remaining notes are on the crystal's structure and ground state.", "The gap in r²SCAN is typically 20 to 30% too narrow, by our tests.", "With spin–orbit coupling a gap in r²SCAN is usually too narrow, so it needn't be nearer the real one than the gap without."], "values": {"filled_shells": {"Ba 5p": {"electrons_per_atom": 5.9, "centre_eV": -10.65, "lower_mark_eV": -11.2, "upper_mark_eV": -9.7}, "Th 6d": {"electrons_per_atom": 1.5, "centre_eV": -1.93, "lower_mark_eV": -3.2, "upper_mark_eV": -1.0}, "Th 5f": {"electrons_per_atom": 0.7, "centre_eV": -0.9, "lower_mark_eV": -1.9, "upper_mark_eV": -0.2}, "O 2p": {"electrons_per_atom": 5.1, "centre_eV": -1.22, "lower_mark_eV": -2.3, "upper_mark_eV": -0.3}}, "shares_within_0.3_eV_of_the_valence_band_top_percent": {"O 2p": 82, "Th 5f": 5, "Ba 5d": 4, "the rest": 8}, "shares_within_0.3_eV_of_the_conduction_band_bottom_percent": {"Ba 5d": 48, "Th 6d": 12, "O 2p": 7, "Th 5f": 2, "the rest": 32}, "shares_of_the_highest_filled_state_percent": {"O 2p": 87, "Th 5f": 4, "the rest": 8}, "shares_of_the_lowest_empty_state_percent": {"Ba 5d": 44, "Th 6d": 12, "O 2p": 6, "the rest": 38}}, "structure": {"cell": {"a": 6.472, "b": 11.134, "c": 3.752}, "sites": [["Ba", "4g", 0.0554, 0.3217, 0], ["Th", "2b", 0, 0, 0.5], ["O", "4g", 0.2164, 0.0417, 0], ["O", "4h", 0.1413, 0.8125, 0.5]], "relaxed_in": "r²SCAN", "starting_structure": "a calculated one from the Alexandria database"}, "ground_state": {"method": "r²SCAN", "program": "our DFT code", "energy_above_hull_meV_per_atom": 0, "magnetic_order": "none"}, "notes_on_the_results": {"notes": ["The highest energy at which Ba 5p holds most of the states is −10.04 eV, and the next band begins 7.35 eV above that."]}, "run_times": {"this_property": ["Our DFT code, r²SCAN single point with density of states, 2 runs (14 atoms, 84 k-points, 675-point k-mesh for the density of states): 15 to 44 s each on 16 vCPUs.", "Of these, the runs added for the analysis of the shells (methods run: r²SCAN) used 12 vCPU-minutes.", "Of these, the runs added for the analysis of the band edges (methods run: r²SCAN) used 4.0 vCPU-minutes.", "A calculation may also rest on runs that weren't added for it."]}}